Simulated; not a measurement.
{"film": "amorphous Ta₂O₅", "guest": "Ba", "method": "Plane-wave PAW DFT in our DFT code, at Γ, in fixed periodic cells with one added atom of the guest. Many starts were proposed by a learned potential, and r²SCAN found every structure here, with a cutoff of 330 eV, coarse grids and a held total spin. Energies are single points at those structures, with a free spin and the program's search for lower electronic states, in r²SCAN, r²SCAN+rVV10 and PBEsol at 570 eV, and in HSE06 and DD-PBE0 at 510 eV. (The cutoffs are smooth, and the program's warnings quote their upper ends, 10% higher.) Another method may prefer another site, spin or path than r²SCAN's. DD-PBE0 is PBE0 with 1/ε∞ of exact exchange, here 0.23. A full shell with a wide gap was tested for a magnetic state only in r²SCAN. There is no spin–orbit coupling, and no thermal or zero-point term. A cell's highest filled and lowest empty Kohn–Sham levels are given where they lie at the guest, shifted for its images, which can put them outside the gap.", "cells": "The film is modelled by 6 periodic cells, with no surface, which were chosen from 8 for a low energy and a wide gap. First the learned potential PET-MAD-S 1.6 quenched them from the melt at a median rate of about 70 K/ps, with springs to keep hot anions from pairing. r²SCAN, in an earlier build of our DFT code, then aged each by keeping whichever of over 100 local disturbances lowered it, and r²SCAN+rVV10 relaxed it to zero stress. This record uses 3 of them.", "check_against_measurements": "We found no measured energy of solution or charge level to check these against. Ten ions' bonds in silica, two silicate glasses and As₂Se₃ were a mean of 3.7% from those in X-ray absorption, and mostly too long, which missed our mark of 3%. The measured ions have compensating charges nearby, which these lack, and six are in a glass of another composition.", "known_errors": "Cells scatter by a median 0.14 eV, and in 10 trials another seed's first search moved the stablest energy by a mean of 0.15 eV (each about 6% of a typical one), and at worst by 0.65 eV. In cells four times as large, 9 energies at charge +1 moved by a mean of 0.02 eV (about 1%), 16 at +2 by 0.10 eV (2%), and 10 at higher charges by 0.25 eV (5%), and at worst by 0.53 eV. About a tenth of charged sites have a potential that is centred away from the guest, and can be further off. VASP's r²SCAN, at the same structures, differed from 21 energies of solution by a mean of 0.04 eV (1.5%). A search twice as hard found a site over 0.1 eV lower for 16 of 81 charges, and ended that much higher for 3. Real films have rarer and deeper sites, and other defects, than a few small cells do, and their density may differ.", "film_alone": {"atoms_in_a_cell": {"O": 75, "Ta": 30}, "density_g_per_cm3": 7.82, "r²SCAN_permittivity_at_Γ_as_a_median_of_three_cells": {"static": 22.33, "optical": 4.35}, "gap_at_Γ_eV": {"r²SCAN": 3.74, "r²SCAN+rVV10": 3.73, "PBEsol": 3.27, "HSE06": 4.81, "DD-PBE0": 5.39}}, "definitions": "An energy of solution is that of moving one atom from its own crystal (bcc Ba, relaxed in each semilocal method on a dense mesh), or from the vacuum, to the lowest site found in a cell. Any electrons go to or from the middle of that method's gap. A real contact sets another Fermi level, and each eV higher adds the charge × 1 eV, so a negative energy needn't mean that the metal dissolves. A charge is the whole cell's, and needn't be the guest's oxidation state. Its images are corrected by Kumagai and Oba's scheme. Charges from 0 to +2 were tried. A learned potential relaxed over 100 starts in a cell, in its voids and its bonds, and at each charge r²SCAN relaxed the lowest few and some others. In cell 1 r²SCAN also started from low sites found there for Sr. In cell 3 r²SCAN also started from low sites found there for Ca. The guest replaces no atom, so a slow reaction with the film could end lower. A charge has values only if r²SCAN leaves no loose electron, hole or spin in the film in at least half of the cells, though the film's own bonds may take up or give a pair of electrons. A level under 0 or over the gap lies in a band. Two of the film's atoms count as bonded up to 0.33 Å over their covalent radii's sum, unless both are Si, Ge, B or P and they share two or more N, O or C neighbours. A bond is listed as broken or made only if their distance also changes by over 0.5 Å, and a metal's contacts with metals, Si or Ge aren't listed.", "stablest_charge_at_mid-gap": {"r²SCAN": "+2", "r²SCAN+rVV10": "+2", "PBEsol": "+2", "HSE06": "+2", "DD-PBE0": "+2"}, "its_mean_energy_of_solution_eV": {"from_its_crystal": {"r²SCAN": -6.05, "r²SCAN+rVV10": -6.41, "PBEsol": -5.7}, "from_the_free_atom": {"r²SCAN": -8.07, "r²SCAN+rVV10": -8.61, "PBEsol": -7.81, "HSE06": -7.87, "DD-PBE0": -7.85}}, "references'_moments_μB": {"an_atom_of_its_crystal": {"r²SCAN": 0.0, "r²SCAN+rVV10": 0.1, "PBEsol": 0.0}}, "methods_agree_on": {"the_sign_from_its_crystal": true, "the_sign_from_the_free_atom": true}, "by_charge": {"+2": {"mean_from_its_crystal_eV": {"r²SCAN": -6.05, "r²SCAN+rVV10": -6.41, "PBEsol": -5.7}, "mean_from_the_free_atom_eV": {"r²SCAN": -8.07, "r²SCAN+rVV10": -8.61, "PBEsol": -7.81, "HSE06": -7.87, "DD-PBE0": -7.85}, "r²SCAN_lowest_sites": {"cell 1": {"from_its_crystal_eV": -6.45, "charge_correction_in_that_eV": 0.55, "film's_bonds_changed": {"broken": {"Ta–O": 4}, "made": {"Ta–O": 5}}, "neighbours_Å": "O 2.60, O 2.69, O 2.82, O 2.89, O 2.93, O 3.05, O 3.06, O 3.11, O 3.15, O 3.26, O 3.27, O 3.38", "guest's_Bader_charge_e": 1.68, "cell's_moment_μB": 0, "atoms_within_3.6_Å_of_the_guest_xyz": "O 0.80 2.45 0.29; O 2.49 -1.02 -0.08; O 1.62 0.53 -2.25; O -2.36 0.31 -1.65; O -1.54 -2.16 -1.25; O -0.88 2.33 -1.76; O 1.22 -1.34 2.46; O -0.13 1.31 2.82; O 1.18 -2.13 -2.00; O 2.35 0.93 2.06; O -1.80 2.49 1.13; O -0.68 -2.74 1.86; O -2.91 -1.92 0.71"}, "cell 2": {"from_its_crystal_eV": -6.15, "charge_correction_in_that_eV": 0.54, "film's_bonds_changed": "none", "neighbours_Å": "O 2.56, O 2.56, O 2.67, O 2.67, O 2.71, O 2.79, O 2.89, O 3.12, O 3.12", "guest's_Bader_charge_e": 1.67, "cell's_moment_μB": 0, "atoms_within_3.6_Å_of_the_guest_xyz": "O -0.07 -2.38 0.94; O -2.16 1.11 -0.81; O 0.05 2.60 -0.60; O 2.39 1.17 0.30; O 0.95 -0.97 -2.34; O -2.28 -0.89 1.33; O 0.87 0.46 2.71; O -1.59 1.71 2.07; O 2.87 -1.04 -0.64; Ta 1.84 3.01 -0.02; O 1.08 2.84 1.92"}, "cell 3": {"from_its_crystal_eV": -5.56, "charge_correction_in_that_eV": 0.51, "film's_bonds_changed": "none", "neighbours_Å": "O 2.56, O 2.71, O 2.75, O 2.84, O 2.86, O 2.91, O 2.92, O 3.08, O 3.13, O 3.26", "guest's_Bader_charge_e": 1.65, "cell's_moment_μB": 0, "atoms_within_3.6_Å_of_the_guest_xyz": "O 0.45 1.06 2.28; O -0.64 -1.69 -2.02; O -0.72 -2.63 0.38; O 2.18 -1.53 -0.99; O -1.37 1.71 -1.84; O 1.27 1.71 -1.99; O -1.58 2.34 0.73; O 0.67 -1.93 2.31; O -2.95 -0.96 -0.42; O 2.77 -0.16 1.72; Ta -2.14 -2.56 -1.08; Ta -0.59 2.62 2.27; Ta -0.12 1.33 -3.26; Ta 1.41 -0.53 3.21; Ta 1.10 -2.35 -2.49"}}}}, "charges_with_no_value": {"0": "In r²SCAN an electron lies in the film, away from the guest, in most or all of the cells.", "+1": "In r²SCAN an electron lies in the film, away from the guest, in most or all of the cells."}, "doubts": ["Some of these results are doubtful; see the notes after them."], "notes_on_the_results": {"doubts": ["At charge +2 in cell 1, the film ends 0.21 eV lower in r²SCAN once the guest is taken out again, and that gain isn't counted."]}, "run_times": ["the guest's starting places, by geometry alone, 3 runs: 4 s each on 4 vCPUs (AMD EPYC 9755).", "relaxations with a learned potential, and not DFT, 18 runs (106 atoms): 3 to 21 s each on one shared H100.", "relaxations at each charge, in r²SCAN at the searches' cutoff, in our DFT code, 3 runs (106 atoms): 36 to 95 s each on one H100.", "relaxations at each charge, in r²SCAN at the searches' cutoff, in our DFT code, 3 runs (106 atoms): 2 to 84 s each on 4 vCPUs (AMD EPYC 9755).", "single points in r²SCAN, then r²SCAN+rVV10, then PBEsol, with the search for lower states, in our DFT code, 6 runs (105 to 106 atoms): 105 to 242 s each on 8 vCPUs (AMD EPYC, AMD EPYC 9755).", "single points in HSE06, then DD-PBE0, with the search for lower states, in our DFT code, 3 runs (105 atoms): 15 to 18 s each on one H200.", "relaxations of the film with the guest taken out, in r²SCAN at the searches' cutoff, in our DFT code, 3 runs (105 atoms): 57 to 98 s each on 4 vCPUs (AMD EPYC 9755).", "single points in r²SCAN, with the search for lower states, in our DFT code (105 atoms): 119 s on 8 vCPUs (AMD EPYC 9755).", "single points in HSE06, then DD-PBE0, with the search for lower states, in our DFT code, 3 runs (106 atoms): 17 to 22 s each on one H100.", "the free atom in r²SCAN, in our DFT code (1 atoms): 441 s on 8 vCPUs (AMD EPYC).", "the free atom in r²SCAN+rVV10, in our DFT code (1 atoms): 303 s on 8 vCPUs (AMD EPYC).", "the free atom in PBEsol, in our DFT code (1 atoms): 15 s on 8 vCPUs (AMD EPYC).", "the free atom in HSE06, in our DFT code (1 atoms): 33 s on 8 vCPUs (AMD EPYC).", "the free atom in DD-PBE0, in our DFT code (1 atoms): 52 s on 8 vCPUs (AMD EPYC).", "the guest's own crystal, relaxed in r²SCAN, in our DFT code (1 atoms): 53 s on 8 vCPUs (AMD EPYC).", "the guest's own crystal, relaxed in r²SCAN+rVV10, in our DFT code (1 atoms): 241 s on 8 vCPUs (AMD EPYC).", "the guest's own crystal, relaxed in PBEsol, in our DFT code (1 atoms): 17 s on 8 vCPUs (AMD EPYC)."]}